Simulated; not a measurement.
{"formula": "AgTa3O8", "space_group": "P2_1/c", "property": "effective masses", "method": {"name": "r²SCAN without spin–orbit coupling or phonons, as the bare bands' conductivity masses, averaged over each edge's carriers at 300 K", "program": "The DFT code and BoltzTraP2 26.3.1"}, "notes": ["A carrier's mass is the harmonic mean over directions.", "The distance to the next band is the least at one k-point, among the states within 0.1 eV of the edge.", "Spin–orbit coupling on its heavy atoms can change the masses markedly.", "Values are capped at 50 mₑ. A heavier mass is only rough, and the interpolation's noise can make it far too light.", "Coordinates of k are in the reciprocal axes of the conventional cell.", "The remaining notes are on the crystal's structure and ground state.", "r²SCAN puts Cu's and Ag's filled d levels too high, so such a compound's gap is typically 0.8 to 1.5 eV too narrow, and can close."], "caution": "Some of these results are doubtful; see the notes after them.", "values": {"electron_mass_mₑ": 3.5, "electron_masses_by_direction_mₑ": {"at 6° from c": 2.1, "along b": 4.6, "at 6° from the normal to the bc plane": 6.8}, "electron_density_of_states_mass_mₑ": 8.9, "effective_density_of_conduction_states_at_300_K_per_cm3": 6.7e+20, "conduction_bottom_at": "near k = (0.47, 0.07, −0.63)", "distance_to_the_next_conduction_band_eV": 0.0, "hole_mass_mₑ": 5.7, "hole_masses_by_direction_mₑ": {"along a": 3.1, "along b": 5.0, "normal to the ab plane": "over 50"}, "hole_density_of_states_mass_mₑ": 7.0, "effective_density_of_valence_states_at_300_K_per_cm3": 4.7e+20, "valence_top_at": "zone-boundary point k = (0.5, 0.5, −0.5)", "distance_to_the_next_valence_band_eV": 0.0}, "structure": {"cell": {"a": 7.689, "b": 5.195, "c": 15.689, "beta": 107.27}, "sites": [["Ag", "4e", 0.2252, 0.2387, 0.0762], ["Ta", "4e", 0.0031, 0.7325, 0.1656], ["Ta", "4e", 0.2603, 0.736, 0.4174], ["Ta", "4e", 0.4937, 0.7393, 0.1666], ["O", "4e", 0.0264, 0.5401, 0.4022], ["O", "4e", 0.0768, 0.5955, 0.7818], ["O", "4e", 0.1445, 0.0411, 0.4415], ["O", "4e", 0.2299, 0.642, 0.1571], ["O", "4e", 0.2867, 0.0896, 0.8437], ["O", "4e", 0.3697, 0.6437, 0.5355], ["O", "4e", 0.435, 0.0603, 0.2235], ["O", "4e", 0.4508, 0.5781, 0.8901]], "relaxed_in": "r²SCAN", "starting_structure": "a calculated one from the Alexandria database"}, "ground_state": {"method": "r²SCAN", "program": "dft", "energy_above_hull_meV_per_atom": 14, "magnetic_order": "none"}, "notes_on_the_results": {"notes": ["Holes, whose edge lies at the zone-boundary point k = (0.5, 0.5, −0.5): 3.11 mₑ along a, 5.05 along b and 160 normal to the ab plane, with a harmonic mean of 5.71. Their density-of-states mass, with all bands and valleys, is 7.03 mₑ. Two bands meet at the edge, to within 5 meV."], "on_the_method": {"known_error": "We have no test on bands as narrow as its electrons' and holes', whose masses depend strongly on the functional, and whose real carriers often hop as small polarons."}}, "run_times": {"this_property": ["r²SCAN single point with band energies, 7 runs (48 atoms, 18 k-points): from 18 s (bands at 7 k-points) to 3.6 min (bands at 320 k-points) on 16 vCPUs, summing to 9.8 min.", "BoltzTraP2, band interpolation and Boltzmann transport (48 atoms, 14 bands, 503 irreducible k-points): 20 s on 4 vCPUs (AMD EPYC).", "Together these used 2.6 vCPU-hours."]}}